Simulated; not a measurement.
{"formula": "Y3Fe2Co7", "space_group": "R-3m", "property": "electric field gradients and quadrupole couplings", "method": {"name": "r²SCAN", "program": "dft", "known_error": "In our tests on 74 crystals, none a known magnet or with a U, 83 quadrupole couplings lay typically 10% from the measured ones, but small ones can be far off, and in four salts with nearly degenerate d orbitals Fe's Mössbauer splittings were mostly 1.6 to 3 times too large."}, "notes": ["The gradients are for atoms at rest. Vzz is the tensor's principal value of largest size. A coupling is the size of eQVzz/h, for the isotope's tabulated quadrupole moment Q (Stone, IAEA, INDC(NDS)-0833, 2021). A site's number counts its element's sites in the structure's order.", "The gradients are those of the magnetic state, whose order, uneven filling of the orbitals or slight distortion can give a site a gradient or an asymmetry that the structure's symmetry forbids. Where it makes a site's atoms differ, the largest is given. An NQR line leaves out the hyperfine field of that order, which would split it.", "The remaining notes are on the crystal's structure and ground state.", "r²SCAN puts the magnetic metals Cr, Fe and Co too low in energy beside many of their compounds, so one that has been made can seem unstable, most of all where that element is among its competing phases.", "r²SCAN can give a metal moments that are too large, or that the real one lacks, and can choose the wrong order."], "caution": "Some of these results are doubtful; see the notes after them.", "structure": {"cell": {"a": 5.115, "c": 23.572}, "sites": [["Y", "3a", 0, 0, 0], ["Y", "6c", 0, 0, 0.1421], ["Fe", "6c", 0, 0, 0.3323], ["Co", "3b", 0, 0, 0.5], ["Co", "18h", 0.1684, 0.8316, 0.2513]], "relaxed_in": "r²SCAN", "starting_structure": "a calculated one from the Open Quantum Materials Database"}, "values": {"sites": {"Y1": {"Vzz_1e21_V_per_m2": 8.08, "asymmetry": 0.0}, "Y2": {"Vzz_1e21_V_per_m2": 1.01, "asymmetry": 0.0}, "Fe": {"Vzz_1e21_V_per_m2": -5.37, "asymmetry": 0.0}, "Co1": {"Vzz_1e21_V_per_m2": 1.06, "asymmetry": 0.0, "Vzz_axis": "along c", "isotope": "59Co", "quadrupole_coupling_size_MHz": 10.8, "highest_NQR_line_MHz": 2.31}, "Co2": {"Vzz_1e21_V_per_m2": 4.16, "asymmetry": 0.51, "Vzz_axis": "at right angles to c", "isotope": "59Co", "quadrupole_coupling_size_MHz": 42.2, "highest_NQR_line_MHz": 8.81}}}, "ground_state": {"method": "r²SCAN", "program": "dft", "energy_above_hull_meV_per_atom": 41, "magnetic_order": "ferromagnetic"}, "notes_on_the_results": {"notes": ["By Löwdin's projections, Co1's d orbitals hold 7.75 electrons, and dxy + dx²−y² − (dxz + dyz)/2 − dz² is +0.21, with z along the axis of Vzz; Co2's d orbitals hold 7.80 electrons, and dxy + dx²−y² − (dxz + dyz)/2 − dz² is −0.01, with z along the axis of Vzz. These counts move charge from anions to cations, so they compare only between sites with like neighbours, and to about 0.03 electron. A positive imbalance makes Vzz more positive, but uneven p orbitals, which aren't counted, often outweigh it.", "At Y1, Y2 and Fe, a coarser mesh of k-points may change the gradient by up to a quarter, or by 0.04 × 10²¹ V/m² where it is small."]}, "run_times": {"this_property": ["r²SCAN single point with electric field gradients, 2 runs (12 atoms, spin-polarised): 34 s (500 k-points) and 72 s (1,323 k-points) on 16 vCPUs (AMD EPYC).", "r²SCAN single point (12 atoms, 500 k-points, spin-polarised): 40 s on 16 vCPUs (AMD EPYC).", "Together these used 39 vCPU-minutes."]}}